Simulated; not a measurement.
{"formula": "Co2HTeO6", "space_group": "P1", "property": "band gap", "method": {"name": "HSE06, without phonons or spin–orbit coupling, but for the values that name the coupling", "program": "dft", "known_error": "In our tests on 44 magnetic insulators of 3d metals, HSE06 missed the measured gap, mostly an edge of absorption, by 0.7 eV on average, and was usually too wide."}, "notes": ["Whether the gap is direct is judged in the zone of the magnetic cell, which is twice as large as the crystal's primitive cell and folds its bands.", "Excitations within a partly filled d shell can absorb light far below this gap.", "That is with the moments along c, and is only an estimate, since a magnet's band edges may be other states in the two methods.", "The remaining notes are on the crystal's structure and ground state.", "r²SCAN+U can choose the wrong magnetic order, or give one to a crystal that really has none."], "values": {"band_gap_eV": 3.85, "gap_type": "indirect", "least_direct_gap_eV": 3.97, "band_gap_with_spin_orbit_eV": 3.84, "sizes_of_the_largest_moments_within_atomic_spheres_μB": {"Co": 2.54}}, "structure": {"cell": {"a": 5.018, "b": 5.039, "c": 5.181, "alpha": 69.74, "beta": 81.35, "gamma": 60.42}, "sites": [["Co", "1a", 0, 0, 0], ["Co", "1a", 0.3268, 0.4796, 0.621], ["H", "1a", 0.1717, 0.2364, 0.2507], ["Te", "1a", 0.6626, 0.6829, 0.9961], ["O", "1a", 0.3223, 0.0598, 0.7762], ["O", "1a", 0.3384, 0.6189, 0.2177], ["O", "1a", 0.6922, 0.4149, 0.7916], ["O", "1a", 0.7087, 0.8907, 0.2137], ["O", "1a", 0.9794, 0.2426, 0.2256], ["O", "1a", 0.9723, 0.7784, 0.7827]], "relaxed_in": "r²SCAN+U (U = 2.3 eV on Co)", "starting_structure": "a calculated one from the Alexandria database"}, "ground_state": {"method": "r²SCAN+U", "program": "dft", "energy_above_hull_meV_per_atom": 49, "band_gap_eV": 2.89, "band_gap_with_spin_orbit_eV": 2.88, "magnetic_order": "antiferromagnetic"}, "notes_on_the_results": {"notes": ["The gap with spin–orbit coupling is HSE06's, less the 0.01 eV that the coupling takes from the gap in r²SCAN+U on this structure."]}, "run_times": {"this_property": ["HSE06 single point with band energies (20 atoms, 32 k-points, bands at 9 k-points, spin-polarised): 2.6 min on 16 vCPUs (Intel Xeon)."]}}